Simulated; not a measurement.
{"material": "amorphous Al₇₅Sr₁₅La₁₀ oxynitride with 36% N", "nominal_atomic_percent": {"Al": 33.97, "La": 4.53, "N": 19.69, "O": 35.01, "Sr": 6.79}, "how_its_cells_were_made": "The learned potential PET-MAD-S 1.6 cooled 6 melts of about 99 atoms (starting temperature 3500 to 3800 K) at 76 to 84 K/ps, with its pressure corrected to DFT's, to 45% of their starting temperature, and then to 300 K in a few ps. VASP, in r²SCAN+rVV10 without spin, then relaxed each glass's atoms and volume at 0 K. Springs kept the hot anions from pairing. So fast a quench leaves more disorder than a real glass has, and the composition may really crystallise or unmix.", "cell": "Number 3 of 6. One cell's values scatter about the glass's.", "atoms_in_the_cell": {"Al": 33, "La": 4, "N": 19, "O": 34, "Sr": 7}, "structure": {"method": "A learned potential's quench, last relaxed in r²SCAN+rVV10 by our DFT code.", "cubic_cell_side_angstrom": 10.948, "positions_angstrom": {"Al": [[8.63, 2.16, 4.96], [10.21, 10.83, 5.91], [9.68, 8.0, 5.23], [5.73, 7.69, 0.73], [3.76, 4.97, 6.13], [6.73, 9.95, 1.6], [1.3, 10.6, 10.5], [4.1, 5.43, 0.84], [10.18, 0.65, 8.71], [6.39, 3.55, 10.39], [10.78, 8.68, 8.22], [1.59, 6.63, 4.79], [4.65, 1.47, 6.41], [4.13, 10.35, 8.66], [5.29, 5.98, 8.72], [0.98, 5.88, 0.71], [0.71, 3.22, 9.99], [10.28, 6.26, 2.78], [10.8, 1.79, 3.87], [5.74, 3.63, 4.94], [4.12, 5.74, 3.47], [3.2, 7.59, 1.91], [3.75, 10.42, 0.97], [7.47, 10.16, 4.63], [8.29, 6.76, 7.62], [2.85, 7.52, 7.61], [7.03, 0.37, 9.82], [4.41, 2.97, 2.05], [7.21, 0.07, 7.16], [4.97, 0.86, 3.46], [5.88, 8.75, 7.66], [1.9, 1.52, 1.66], [1.8, 4.19, 3.38]], "La": [[0.66, 5.32, 7.85], [8.98, 5.68, 10.51], [7.05, 7.07, 3.77], [3.69, 2.36, 9.69]], "N": [[2.62, 6.53, 0.58], [3.11, 10.76, 10.2], [6.09, 10.27, 8.65], [0.16, 4.93, 10.28], [3.36, 4.4, 2.51], [4.96, 6.76, 2.13], [0.69, 0.21, 1.18], [3.68, 5.83, 7.77], [7.77, 10.89, 0.47], [5.58, 2.59, 3.43], [3.76, 1.13, 1.91], [4.93, 3.8, 0.46], [10.92, 10.06, 9.41], [10.91, 7.18, 4.2], [2.04, 4.84, 5.19], [6.18, 10.35, 3.33], [5.21, 5.45, 4.9], [4.06, 8.84, 7.64], [8.45, 0.43, 5.65]], "O": [[1.84, 2.63, 0.25], [7.32, 8.17, 1.37], [4.04, 0.61, 4.99], [6.27, 4.52, 8.91], [4.38, 3.22, 6.16], [0.56, 5.03, 2.37], [9.16, 1.97, 3.2], [2.84, 7.05, 3.58], [1.18, 7.53, 8.36], [3.65, 0.93, 7.74], [9.28, 7.79, 8.73], [8.39, 0.59, 8.51], [6.21, 1.94, 9.75], [5.21, 9.42, 0.72], [7.51, 3.48, 5.25], [6.62, 9.46, 6.13], [8.59, 5.8, 2.71], [10.57, 7.09, 1.17], [10.32, 2.68, 5.33], [2.2, 7.7, 5.99], [1.69, 3.29, 8.5], [1.29, 2.45, 3.13], [10.35, 2.12, 9.62], [7.99, 3.72, 0.15], [6.57, 7.12, 7.99], [2.92, 9.29, 2.1], [5.32, 6.56, 10.42], [9.08, 5.25, 8.14], [0.26, 0.19, 4.48], [8.66, 8.94, 4.1], [6.3, 1.49, 6.76], [8.47, 6.95, 5.91], [0.01, 0.77, 7.19], [10.32, 9.12, 6.49]], "Sr": [[9.29, 9.01, 0.05], [3.93, 9.14, 5.04], [7.88, 3.12, 7.78], [0.62, 9.38, 2.89], [7.56, 3.67, 2.51], [1.7, 2.12, 6.29], [9.46, 1.59, 0.83]]}}, "density": {"method": "The volume that VASP's r²SCAN+rVV10 gave after the learned potential's quench.", "known_error": "It was 4% from the measured density (root mean square) in 45 oxide glasses and dense films.", "g_per_cm3": 3.63}, "thermal_conductivity": {"method": "Calculated by the harmonic theory of Allen and Feldman, in r²SCAN+rVV10 without spin, by our plane-wave PAW DFT code. That relaxed the cell's atoms again at its volume, to 0.003 eV/Å, and found its force constants by perturbation theory, at 500 eV and Γ. They were interpolated to 4×4×4 wavevectors, with the long-ranged forces of the Born charges. A mode's diffusivity sums its couplings to the others by the heat flux, and we gave that sum's delta function a Gaussian's standard deviation of 1.4 meV, which is four spacings of the lower half of the modes. The modes have Bose–Einstein statistics, and the structure is frozen at every temperature. Anharmonicity, the long free paths of sound waves, any electrons' heat and a film's interfaces are left out.", "known_error": "It usually reads low, and it failed its check on films. For about 55 bulk oxide glasses at room temperature, it gave a median 0.8 of the measured value, and 0.65 to 1.1 for eight in ten. About a quarter of those were measured as diffusivities, which we multiplied by our own heat capacities. For 19 oxide and nitride films the median was 0.8 too, but that range was 0.5 to 1.6, and it predicted the changes between one laboratory's films no better than assuming none. In–Zn and In–Ga–Zn oxides read 0.45 to 0.75, and no oxide of Hf or Zr could be checked. Other temperatures are nearly unchecked, and the cold values can be much lower still, as Si₃N₄'s was at 100 K.", "at_300_k_w_per_m_k": 0.89, "along_x_y_and_z_at_300_k_w_per_m_k": [0.848, 0.907, 0.915], "by_temperature_w_per_m_k": {"100 K": 0.373, "150 K": 0.566, "200 K": 0.709, "250 K": 0.814, "300 K": 0.89, "400 K": 0.987, "500 K": 1.04, "600 K": 1.08}}, "dielectric_response": {"method": "Perturbation theory in r²SCAN+rVV10 by our DFT code, on a shifted 2×2×2 mesh, with the ions' part from the harmonic modes at Γ. One soft mode can dominate that part in a cell.", "known_error": "These weren't themselves checked against measurements. In 356 oxide cells both constants were a median 2% above those of a method in VASP, whose static constant erred by about 25% against measured oxides. That one was 1.6 to 1.8 times too high for five of nine films with much La or Zr, and only 0.4 to 0.6 of the four highest measured constants, those of Nb₂O₅, SrTa₂O₆, LaLuO₃ and a bismuth borate.", "electronic_dielectric_constant": 3.47, "static_dielectric_constant": 10.9, "mean_born_charges_e": {"Al": 2.48, "La": 3.86, "N": -2.34, "O": -2.06, "Sr": 2.46}}, "run_times": ["r²SCAN+rVV10 relaxation, perturbation theory with a field and Allen–Feldman sums in our DFT code (97 atoms): 403 s on 16 vCPUs (AMD EPYC)."]}